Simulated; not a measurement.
{"formula": "BaCuO2", "space_group": "P3_121", "property": "magnetic ordering temperature, exchange couplings and magnons", "method": {"name": "r²SCAN+U (U = 3 eV on Cu) fit to collinear orders' energies, with a classical Monte Carlo", "program": "The DFT code and UppASD 6.0.2", "known_error": "Our tests had too few crystals with such spins to give its error."}, "notes": ["These values belong to the calculated collinear order, which may well not be the real one, and another order would have others.", "The couplings are from the energies of collinear orders, with the relaxed crystal held. 17 runs were made, in cells of up to 24 atoms. The k-meshes have 45 to 125 points.", "Without a U, this fit gave KCuF₃ five times its measured temperature, so with spins on Cu its temperatures may be far too high.", "The model leaves out anisotropy, which can hold a collinear order against a small gain.", "The Curie–Weiss temperature is much rougher than an ordering temperature, and can have the wrong sign where couplings compete.", "A coupling's neighbours are the number of such pairs that an atom of its first site has, on average.", "With the same couplings, quantum spins S would have mean-field and Curie–Weiss temperatures (S + 1)/S times as large as these classical ones.", "With a U the couplings and magnons may still be too strong. Classical spins order too low, which can hide that in the temperature.", "The remaining notes are on the crystal's structure and ground state.", "A non-collinear magnetic order, of which none was calculated, may be lower.", "In our tests on ten oxides and oxychlorides of divalent Cu, the gap in r²SCAN with a U missed measured ones by 0.4 eV on average, and was from 1.0 too narrow to 0.4 too wide.", "r²SCAN+U can choose the wrong magnetic order, or give one to a crystal that really has none."], "caution": "The crystal's structure or ground state is in some doubt; see the notes after the results.", "structure": {"cell": {"a": 5.759, "c": 6.892}, "sites": [["Ba", "3a", 0.3488, 0, "1/3"], ["Cu", "3b", 0.3953, 0, "5/6"], ["O", "6c", 0.1397, 0.6904, 0.9604]], "relaxed_in": "r²SCAN+U (U = 3 eV on Cu)", "starting_structure": "a calculated one from the Alexandria database"}, "values": {"curie_temperature_K": null, "mean_field_temperature_K": null, "curie_weiss_temperature_K": 39, "model_keeps_the_order": false, "magnon_bandwidth_meV": null, "mean_spins_with_what_they_induce_μB": {"Cu": 1.0}, "chief_couplings": [{"pair": "Cu–Cu", "distance_Å": 3.83, "neighbours": 4, "J_meV": 4.13}, {"pair": "Cu–Cu", "distance_Å": 4.56, "neighbours": 2, "J_meV": -0.41}, {"pair": "Cu–Cu", "distance_Å": 5.52, "neighbours": 4, "J_meV": -0.32}, {"pair": "Cu–Cu", "distance_Å": 5.76, "neighbours": 2, "J_meV": 0.4}, {"pair": "Cu–Cu", "distance_Å": 5.76, "neighbours": 4, "J_meV": 0.27}, {"pair": "Cu–Cu", "distance_Å": 6.05, "neighbours": 2, "J_meV": -0.67}, {"pair": "Cu–Cu", "distance_Å": 6.45, "neighbours": 2, "J_meV": -0.29}, {"pair": "Cu–Cu", "distance_Å": 7.58, "neighbours": 2, "J_meV": -2.14}]}, "ground_state": {"method": "r²SCAN+U", "program": "dft", "energy_above_hull_meV_per_atom": 86, "magnetic_order": "ferromagnetic", "kind_of_order_is_decided_in_this_method": false}, "notes_on_the_results": {"notes": ["They are fitted to E = −Σ J e·e over pairs of unit vectors, so a positive J favours parallel spins. There are 9 couplings, out to 7.6 Å, which take in those of longer bonds. Of the couplings, 1 is too small to tell from none, and taken as none. The fit has no separate term for one bond within that reach, at 7.35 Å, so its coupling is either missing or taken in by others. The fit misses the energies by 0.03 meV per spin, where those energies span 15 meV per spin.", "All of one atom's couplings add up to: Cu +10.1 meV.", "Cooled in UppASD, the model ends in a spiral with a period of about 15 Å, 1.4 meV per spin below this order. That gain is 22.1% of the cooled state's energy. In that state the Cu–Cu pairs at 3.83 Å that are parallel in this order have a mean cosine of +0.55, and the Cu–Cu pairs at 7.58 Å that are parallel in this order have a mean cosine of −0.39.", "In a classical Monte Carlo (UppASD) the cooled state orders at 23 K, against 50 K in mean field. Since that state isn't the collinear order that was calculated, neither of its temperatures is given as a value.", "The remaining notes are on the crystal's structure and ground state.", "The crystal lies 86 meV per atom above another structure of this formula, one from the Materials Project in space group Cmcm.", "The magnetic order is undecided, since the lowest states are too close to rank with confidence.", "The gap depends on the order: in r²SCAN+U and on the same k-points, another state, with opposed spins and no net moment, has a gap that is 0.35 eV wider."]}, "run_times": {"this_property": ["r²SCAN+U single point, 16 runs (spin-polarised): from 14 s (24 atoms, 75 k-points) to 34 s (24 atoms, 48 k-points) on 16 vCPUs (AMD EPYC), summing to 5.6 min.", "r²SCAN+U single point (12 atoms, 5×5×5 k-mesh, spin-polarised): 24 s on 4 vCPUs (AMD EPYC).", "UppASD, classical Heisenberg Monte Carlo temperature scan with the model's ground state (3 spins and 33 couplings per cell, supercells of some thousands of spins): 46 s on 16 vCPUs (AMD EPYC).", "Together these used 1.7 vCPU-hours."]}}